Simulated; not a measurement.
{"title": "Ligand exchange on a hydrogen-ended face, on Si(111), with one H on each top Si atom: AlMe₂(OiPr) monomer binds at Si–H and loses Me as CH₄", "sort": "ligand exchange on a hydrogen-ended face", "process": "Steps of this sort occur in a precursor's half-cycle of atomic layer deposition. These molecules and this surface are one of many combinations that were calculated for comparison, and need not be a working process.", "equation": "Si–H* + AlMe₂(OiPr) → Si–AlMe(OiPr)* + CH₄", "notation": "A star marks what is bound to the surface. Me is methyl and OiPr is isopropoxo. AlMe₂(OiPr) arrives as a monomer. Such compounds can form dimers or chains, and the energies leave out what it takes to part those.", "surface": "Si(111), with one H on each top Si atom", "molecules": ["AlMe₂(OiPr), isopropoxodimethylaluminium (DMAI)", "CH₄, methane"], "series": [{"series": "on several surfaces: AlMe₂(OiPr) monomer binds at X–H and loses Me as CH₄", "what_changes": "the surface", "here": "Si(111), with one H on each top Si atom"}, {"series": "on Si(111), with one H on each top Si atom: a precursor of Al binds at Si–H and loses Me as CH₄", "what_changes": "the rest of the precursor", "here": "AlMe₂(OiPr) monomer"}], "method": {"slab": "The slab was cut from the bulk crystal, with 3 bilayers and an H-capped back. The lowest bilayer and its H are held. The cell has r²SCAN+rVV10's own lattice constants. For this record DFT relaxed all but the 27 held atoms of the slab's 72 (Si₅₄H₁₈), in a periodic cell of 11.53 by 11.53 Å at 120° (1.15 nm²) that is 27.5 Å high. Any DFT that went into making the slab beforehand, as for its lattice constants, was done in our DFT code, another plane-wave PAW code.", "dft": "Plane-wave PAW DFT in VASP 6.6.1, with a cutoff of 500 eV, a 2×2 mesh of k-points shifted from Γ by 0.5 and 0.5 of a step, Gaussian smearing of 0.01 eV and a dipole correction. Each gas is one molecule in a box, at the same cutoff. The PAW datasets are VASP's Al, C_GW_new, H_GW, O_GW_new and Si, whose projectors are applied in real space on slabs. Structures were converged on r²SCAN+rVV10's own forces, to 0.03 eV/Å unless a doubt says otherwise, by our optimiser, in which a learned potential only chooses the next point. Each energy is then a single point from a fresh start, with its total moment held at a whole number. Where a closed shell on a slab had orbitals that polarise easily, or a narrow gap, a start with opposed moments was tried too, and a triplet if that won, if the gap was narrow or, in r²SCAN+rVV10, if one atom had filled and empty levels close together. A molecule with a small gap was tried at other total moments. Other methods began from r²SCAN+rVV10's moments, and on a slab kept an open shell's total. The lowest state is given, and that search can miss a lower one. The values in HSE06-D3(BJ), rev-vdW-DF2 and RPBE are such single points on r²SCAN+rVV10's structures, and not those methods' own minima or saddles. RPBE has no dispersion term, so can put a state that dispersion binds, as it does a large adsorbed molecule, far too high. Short launches in RPBE start each run, seed its spins, and print the charges of r²SCAN+rVV10's orbitals, which they then hold still. Their energies and forces, of which VASP can warn, aren't used.", "search": "Paths were searched with the potential PET-MAD (PET-MAD-S 1.6, learned from r²SCAN without spin), with D3(BJ) added. From 2 choices of reacting atoms it relaxed 224 poses with the bonds half made, tried to climb from 32 of them to saddles, and drove the bonds from 20 other starts, and found 20 paths, repeats included. A second learned potential made 156 further searches for saddles and relaxed 200 poses of the adsorbed gas. 4 of the lowest paths were then tried in DFT. The record gives one that runs downhill from the gas if there is one, and otherwise the lowest, preferring those without side reactions. Each saddle has a negative curvature in DFT, and was followed down on both sides. A lower path, or another reaction altogether, may exist. Any barrier between the gas and the path's start wasn't searched for in DFT.", "clusters": "A value “on a cluster” is the slab's in HSE06-D3(BJ), plus the named method's less HSE06-D3(BJ)'s on C5H23AlOSi4, which is cut from each structure around the reacting atoms, with H on its 9 cut bonds. A gas is its own cluster. Those runs are PySCF's, all-electron and scalar-relativistic (X2C), with density fitting and no counterpoise correction. The functionals are in x2c-TZVPPall with added diffuse functions, and the VV10 and rVV10 terms are evaluated on densities that were converged without them. CCSD(T) is on restricted Hartree–Fock orbitals in x2c-TZVPPall, with a frozen core, and without the empty natural orbitals that MP2 and HSE06 hardly fill. MP2 adds those orbitals and the step to x2c-QZVPPall with diffuse functions, without extrapolating. Whatever the cluster leaves out, such as most of a molecule's binding by dispersion, stays the hybrid's. As a test of the cut, the change from r²SCAN+rVV10 to HSE06-D3(BJ) in the barrier differs by 0.01 eV between cluster and slab, or 1% of that value. In six other cases, ωB97M-V's values on a cluster lay a mean 0.07 eV (6%) from its values on the whole slab in our DFT code, mostly binding more, and 0.19 eV (25%) for one adsorption.", "zero_point_terms": "They are harmonic, from the vibrations of 15 atoms at and around the reacting bonds, with all the others held. Each is for r²SCAN+rVV10's own states, and needn't suit a method whose value is between others. None is given for a value whose free molecule isn't wholly among those atoms. DFT's are from central differences of 0.03 Å, which soften the turning of an X–H, so that a free H₂'s or HF's reads up to about 200i cm⁻¹. "}, "known_errors": ["This sort of step hasn't been checked against measurements. Where 17 of our saddles' energies from the gas were set against experiments, mostly for small molecules on silicon and metals, r²SCAN+rVV10 was off by 0.38 eV on average (70% of their mean size), and too low in 16. On the same structures the error was 0.30 eV (55%) in rev-vdW-DF2, 0.28 eV (51%) in RPBE. These checks, and any counts of repeated searches, are from calculations in our DFT code, another code. On our DFT code's structures for 81 cases, VASP's barriers and energies differed from that code's by a mean 0.016 eV in r²SCAN+rVV10 (1.4% of their mean size), by 0.009 eV or less in HSE06-D3(BJ) and RPBE (under 1%), and by 0.031 eV in rev-vdW-DF2 (3%). In the 38 quickest of 64 cases that were repeated whole, r²SCAN+rVV10's values differed by a median 0.013 eV (1%). But three of those searches ended with another path or site, and had values up to fourfold, or 1.5 eV, apart.", "In 97 random steps of this kind, searched with one potential, a second search with twice the tries found a path more than 0.1 eV lower, or one with no barrier, in 16, where barriers averaged 0.9 eV. Three slower ones hadn't ended, and neither search can find a mechanism that wasn't among its routes.", "In our DFT code, a finer k-mesh moved barriers and reaction energies by under 0.01 eV on average (under 1%), and by 0.17 eV at most.", "Energies are electronic ones, extrapolated to no smearing, with no zero-point, thermal or entropy terms and no spin–orbit coupling. They hold for this slab and coverage, and the slab's size wasn't varied for this case."], "reacting_bonds": {"site_and_mechanism": "at a SiH bonded to three Si, with that group's own hydrogen", "bonds_to_form": ["H67–C78", "Al73–Si49"], "bonds_to_break": ["Si49–H67", "Al73–C78"]}, "outcome": "One saddle was found on the path.", "values": [{"quantity": "barrier", "definition": "The energy of the saddle less that of the path's start.", "eV": {"r²SCAN+rVV10": 1.09, "CCSD(T) on a cluster": 1.45, "HSE06-D3(BJ)": 1.17, "rev-vdW-DF2": 1.1, "RPBE": 1.23, "ωB97M-V on a cluster": 1.49}, "agreement": "The slab's 3 methods with dispersion span 0.08 eV, or 7% of r²SCAN+rVV10's value.", "zero_point_term_to_add_eV": {"r²SCAN+rVV10": 0.0}}, {"quantity": "saddle's energy from the gas", "definition": "The energy of the saddle less that of the reactants apart. It's negative where the saddle lies below the gas's level.", "eV": {"r²SCAN+rVV10": 0.6, "CCSD(T) on a cluster": 0.88, "HSE06-D3(BJ)": 0.54, "rev-vdW-DF2": 0.58, "RPBE": 1.62, "ωB97M-V on a cluster": 0.91}, "agreement": "The slab's 3 methods with dispersion agree on the sign, and span 0.06 eV, or 10% of r²SCAN+rVV10's value. RPBE, without dispersion, has the same sign as r²SCAN+rVV10."}, {"quantity": "reverse barrier", "definition": "The energy of the saddle less that of the path's end.", "eV": {"r²SCAN+rVV10": 1.48, "CCSD(T) on a cluster": 1.81, "HSE06-D3(BJ)": 1.6, "rev-vdW-DF2": 1.48, "RPBE": 1.68, "ωB97M-V on a cluster": 1.79}, "agreement": "The slab's 3 methods with dispersion span 0.12 eV, or 8% of r²SCAN+rVV10's value.", "zero_point_term_to_add_eV": {"r²SCAN+rVV10": -0.11}}, {"quantity": "largest rise", "definition": "Each method's own largest rise from one state to a later one, between the reactants and the products, among the states that it calculated. In r²SCAN+rVV10 it's from the path's start to the saddle.", "eV": {"r²SCAN+rVV10": 1.09, "CCSD(T) on a cluster": 1.45, "HSE06-D3(BJ)": 1.17, "rev-vdW-DF2": 1.1, "RPBE": 1.62, "ωB97M-V on a cluster": 1.49}, "agreement": "The slab's 3 methods with dispersion span 0.08 eV, or 7% of r²SCAN+rVV10's value.", "zero_point_term_to_add_eV": {"r²SCAN+rVV10": 0.0}}, {"quantity": "adsorption energy", "definition": "The energy of the path's start less that of the reactants apart. It's negative where the gas binds, before it reacts. Only places near the reacting sites were searched.", "eV": {"r²SCAN+rVV10": -0.49, "CCSD(T) on a cluster": -0.57, "HSE06-D3(BJ)": -0.64, "rev-vdW-DF2": -0.52, "RPBE": 0.39, "ωB97M-V on a cluster": -0.58}, "agreement": "The slab's 3 methods with dispersion agree on the sign, and span 0.15 eV, or 31% of r²SCAN+rVV10's value. RPBE, without dispersion, has the opposite sign to r²SCAN+rVV10."}, {"quantity": "reaction energy", "definition": "The energy of the products apart less that of the reactants apart. It's negative where the step releases energy. The surface after was relaxed from this path's end, and may not be in its lowest form.", "eV": {"r²SCAN+rVV10": -0.71, "CCSD(T) on a cluster": -0.76, "HSE06-D3(BJ)": -0.88, "rev-vdW-DF2": -0.76, "RPBE": -0.28, "ωB97M-V on a cluster": -0.69}, "agreement": "The slab's 3 methods with dispersion agree on the sign, and span 0.17 eV, or 24% of r²SCAN+rVV10's value. RPBE, without dispersion, has the same sign as r²SCAN+rVV10."}, {"quantity": "reaction energy before anything leaves", "definition": "The energy of the path's end less that of the reactants apart.", "eV": {"r²SCAN+rVV10": -0.88, "CCSD(T) on a cluster": -0.93, "HSE06-D3(BJ)": -1.06, "rev-vdW-DF2": -0.9, "RPBE": -0.06, "ωB97M-V on a cluster": -0.88}, "agreement": "The slab's 3 methods with dispersion agree on the sign, and span 0.18 eV, or 20% of r²SCAN+rVV10's value. RPBE, without dispersion, has the same sign as r²SCAN+rVV10."}, {"quantity": "desorption energy of what leaves", "definition": "The energy of the products apart less that of the path's end. It includes the surface's relaxation afterwards, and no barrier to it was searched for.", "eV": {"r²SCAN+rVV10": 0.17, "CCSD(T) on a cluster": 0.16, "HSE06-D3(BJ)": 0.18, "rev-vdW-DF2": 0.14, "RPBE": -0.22, "ωB97M-V on a cluster": 0.19}, "agreement": "The slab's 3 methods with dispersion agree on the sign, and span 0.04 eV, or 24% of r²SCAN+rVV10's value. RPBE, without dispersion, has the opposite sign to r²SCAN+rVV10.", "zero_point_term_to_add_eV": {"r²SCAN+rVV10": -0.05}}], "rate_constants": {"about": "log₁₀ of rates in s⁻¹ over one saddle at one site, by harmonic transition-state theory. Each takes its method's energies, and r²SCAN+rVV10's quantum vibrations of the atoms that the zero-point terms cover, with those under 50 cm⁻¹ raised to that. The spread is that of the methods with dispersion. It isn't the whole error, since tunnelling, other paths, anharmonic motion and the other atoms' entropy are left out. None is given where a barrier is too low for the theory, or from a molecule that the method binds by under 3kT. They haven't been checked against measurements, and aren't rates of growth or etching.", "tables": [{"of": "From the path's start over the saddle. The molecule can desorb instead, so this doesn't rank gases by how readily they react.", "rates": [{"celsius": 100, "log10_per_second": {"r²SCAN+rVV10": -3.0, "CCSD(T) on a cluster": -7.9, "HSE06-D3(BJ)": -4.2, "rev-vdW-DF2": -3.2, "RPBE": null, "ωB97M-V on a cluster": -8.5}, "spread_in_decades": 5.5}, {"celsius": 200, "log10_per_second": {"r²SCAN+rVV10": 0.0, "CCSD(T) on a cluster": -3.8, "HSE06-D3(BJ)": -0.9, "rev-vdW-DF2": -0.1, "RPBE": null, "ωB97M-V on a cluster": -4.3}, "spread_in_decades": 4.3}, {"celsius": 300, "log10_per_second": {"r²SCAN+rVV10": 2.0, "CCSD(T) on a cluster": -1.1, "HSE06-D3(BJ)": 1.3, "rev-vdW-DF2": 1.9, "RPBE": null, "ωB97M-V on a cluster": -1.5}, "spread_in_decades": 3.5}, {"celsius": 400, "log10_per_second": {"r²SCAN+rVV10": 3.4, "CCSD(T) on a cluster": 0.7, "HSE06-D3(BJ)": 2.8, "rev-vdW-DF2": 3.4, "RPBE": null, "ωB97M-V on a cluster": 0.4}, "spread_in_decades": 3.0}]}, {"of": "Backwards from the path's end over the saddle. The molecule can desorb instead, so this doesn't rank gases by how readily they react.", "rates": [{"celsius": 100, "log10_per_second": {"r²SCAN+rVV10": -7.4, "CCSD(T) on a cluster": -11.8, "HSE06-D3(BJ)": -8.9, "rev-vdW-DF2": -7.4, "RPBE": null, "ωB97M-V on a cluster": -11.6}, "spread_in_decades": 4.4}, {"celsius": 200, "log10_per_second": {"r²SCAN+rVV10": -3.5, "CCSD(T) on a cluster": null, "HSE06-D3(BJ)": -4.8, "rev-vdW-DF2": null, "RPBE": null, "ωB97M-V on a cluster": -6.9}}]}]}, "notes": ["A separate search over sites and conformers found no product of this equation alone that lies more than 0.05 eV below this path's.", "HSE06-D3(BJ)'s exact exchange is on VASP's coarser grid (PRECFOCK = Fast). "], "states": {"about": "All of these are r²SCAN+rVV10's, unless a key names another method. An atom's number is its place in the cell, and a bonded neighbour is any atom within about 1.3 times the sum of the covalent radii, which at a saddle can be a mere contact. Energies count from the surface before the step, with any arriving gas far away. An imaginary wavenumber is from DFT's curvature along a direction that the optimiser's model gave, so its size is roughly a lower limit. Stiff vibrations are the harmonic ones above 1300 cm⁻¹, of the atoms around the reacting bonds alone. A slab's gap and edges are those of the whole thin slab at its k-points, surface states and underside included, so they aren't the material's own. Those points omit Γ, so they can overstate even the slab's gap, and serve only to compare states. Where a molecule has no bound empty level, its LUMO is a state of its box. The dipole is the whole cell's, and is positive where its positive end is on top. Bader's charges are left out where their basins were doubtful, and on a slab with covalent bonds between like atoms, where their signs can mislead. Hirshfeld's are on another scale, and are usually several times smaller. ", "in_order": [{"state": "the surface before the step", "is": "a minimum", "lengths_Å": {"Si49–H67": 1.5}, "stiff_vibrations_per_cm": [2142], "bonded_neighbours_Å": {"Si49": "H67 1.50, Si40 2.35, Si39 2.35, Si37 2.35", "H67": "Si49 1.50"}, "hirshfeld_charges_e": {"Si49": 0.06, "H67": -0.07}, "gap_eV": {"r²SCAN+rVV10": 1.43, "HSE06-D3(BJ)": 1.85}, "band_edges_from_the_vacuum_eV": {"r²SCAN+rVV10": {"highest_filled": -5.05, "lowest_empty": -3.62}, "HSE06-D3(BJ)": {"highest_filled": -5.27, "lowest_empty": -3.42}}, "dipole_e_Å": 0.0}, {"state": "the arriving gas", "is": "a molecule of AlC₅H₁₃O", "lengths_Å": {"Al73–C78": 1.95}, "bonded_neighbours_Å": {"Al73": "O85 1.70, C74 1.94, C78 1.95", "C78": "H79 1.09, H80 1.10, H81 1.10, Al73 1.95"}, "hirshfeld_charges_e": {"Al73": 0.59, "C78": -0.27}, "homo_lumo_gap_eV": {"r²SCAN+rVV10": 5.95, "HSE06-D3(BJ)": 6.39}}, {"state": "the path's start", "is": "a minimum", "energy_eV": -0.49, "lengths_Å": {"H67–C78": 2.79, "Al73–Si49": 3.67, "Si49–H67": 1.51, "Al73–C78": 1.95}, "bonded_neighbours_Å": {"Si49": "H67 1.51, Si40 2.34, Si37 2.35, Si39 2.35", "H67": "Si49 1.51", "Al73": "O85 1.70, C78 1.95, C74 1.95", "C78": "H81 1.09, H79 1.10, H80 1.10, Al73 1.95"}, "hirshfeld_charges_e": {"Si49": 0.08, "H67": -0.07, "Al73": 0.52, "C78": -0.27}, "gap_eV": {"r²SCAN+rVV10": 1.43, "HSE06-D3(BJ)": 1.85}, "dipole_e_Å": -0.06}, {"state": "the saddle", "is": "a saddle", "energy_eV": 0.6, "lengths_Å": {"H67–C78": 1.57, "Al73–Si49": 2.77, "Si49–H67": 1.85, "Al73–C78": 2.08}, "angles_deg": {"Si49–H67–C78": 178, "Al73–C78–H67": 53, "H67–Si49–Al73": 37, "C78–Al73–Si49": 88}, "imaginary_wavenumber_per_cm": 1117, "bonded_neighbours_Å": {"Si49": "H67 1.85, Si40 2.35, Si37 2.35, Si39 2.36, Al73 2.77", "H67": "Al73 1.70, Si49 1.85", "Al73": "O85 1.69, H67 1.70, C74 1.94, C78 2.08, Si49 2.77", "C78": "H81 1.09, H79 1.09, H80 1.10, Al73 2.08"}, "hirshfeld_charges_e": {"Si49": 0.0, "H67": 0.0, "Al73": 0.45, "C78": -0.19}, "gap_eV": {"r²SCAN+rVV10": 1.43, "HSE06-D3(BJ)": 1.85}, "dipole_e_Å": 0.22}, {"state": "the path's end", "is": "a minimum", "energy_eV": -0.88, "lengths_Å": {"H67–C78": 1.09, "Al73–Si49": 2.44, "Si49–H67": 3.73, "Al73–C78": 3.11}, "bonded_neighbours_Å": {"Si49": "Si39 2.35, Si37 2.35, Si40 2.35, Al73 2.44", "H67": "C78 1.09", "Al73": "O85 1.69, C74 1.95, Si49 2.44", "C78": "H79 1.09, H81 1.09, H80 1.09, H67 1.09"}, "hirshfeld_charges_e": {"Si49": -0.05, "H67": 0.03, "Al73": 0.46, "C78": -0.15}, "gap_eV": {"r²SCAN+rVV10": 1.43, "HSE06-D3(BJ)": 1.85}, "dipole_e_Å": 0.35}, {"state": "the surface after the step", "is": "a minimum", "lengths_Å": {"Al73–Si49": 2.44}, "stiff_vibrations_per_cm": [1426, 1431, 3002, 3078, 3099], "bonded_neighbours_Å": {"Si49": "Si39 2.35, Si40 2.35, Si37 2.35, Al73 2.44", "Al73": "O85 1.69, C74 1.94, Si49 2.44"}, "hirshfeld_charges_e": {"Si49": -0.06, "Al73": 0.48}, "gap_eV": {"r²SCAN+rVV10": 1.43, "HSE06-D3(BJ)": 1.85}, "band_edges_from_the_vacuum_eV": {"r²SCAN+rVV10": {"highest_filled": -4.57, "lowest_empty": -3.15}, "HSE06-D3(BJ)": {"highest_filled": -4.83, "lowest_empty": -2.99}}, "dipole_e_Å": 0.31}, {"state": "the leaving gas", "is": "a molecule of CH₄", "lengths_Å": {"H67–C78": 1.09}, "bonded_neighbours_Å": {"H67": "C78 1.09", "C78": "H67 1.09, H79 1.09, H80 1.09, H81 1.09"}, "hirshfeld_charges_e": {"H67": 0.04, "C78": -0.16}, "homo_lumo_gap_eV": {"r²SCAN+rVV10": 9.68, "HSE06-D3(BJ)": 10.15}}]}, "structures": {"about": "Positions in Å of the reacting groups and the atoms that hold them, with the vacuum along +z. The slab is periodic in its plane, so two bonded atoms may be printed a cell apart. The minima and saddles are r²SCAN+rVV10's.", "the path's start": "Si37 5.76 5.56 13.77; Si39 7.69 2.21 13.78; Si40 9.63 5.55 13.77; Si49 7.70 4.45 14.49; H67 7.70 4.45 16.00; Al73 8.45 4.86 18.06; C74 7.19 6.34 18.22; H75 7.44 7.18 17.58; H76 7.17 6.72 19.25; H77 6.17 6.03 17.97; C78 7.97 2.99 18.35; H79 6.94 2.77 18.07; H80 8.08 2.72 19.41; H81 8.62 2.31 17.79; C82 12.38 5.59 18.55; C83 11.09 6.16 17.99; C84 10.62 7.36 18.79; O85 10.12 5.14 17.94; H86 13.18 6.33 18.54; H87 12.71 4.72 17.96; H88 12.23 5.26 19.58; H89 11.29 6.49 16.95; H90 9.69 7.78 18.37; H91 10.43 7.07 19.83; H92 11.38 8.15 18.78", "the saddle": "Si37 5.78 5.54 13.80; Si39 7.69 2.25 13.78; Si40 9.61 5.53 13.80; Si49 7.69 4.45 14.63; H67 7.58 3.67 16.30; Al73 7.99 4.96 17.34; C74 6.62 6.14 18.03; H75 6.85 7.20 17.90; H76 6.54 5.96 19.11; H77 5.64 5.95 17.59; C78 7.43 2.99 17.71; H79 6.35 2.90 17.83; H80 7.90 3.09 18.70; H81 7.83 2.08 17.27; C82 11.71 5.14 18.83; C83 10.67 5.94 18.06; C84 10.11 7.08 18.89; O85 9.66 5.06 17.63; H86 12.56 5.77 19.11; H87 12.08 4.31 18.22; H88 11.26 4.73 19.74; H89 11.16 6.37 17.16; H90 9.38 7.66 18.32; H91 9.61 6.68 19.78; H92 10.91 7.75 19.21", "the path's end": "Si37 5.78 5.53 13.75; Si39 7.69 2.23 13.79; Si40 9.60 5.54 13.78; Si49 7.68 4.43 14.59; H67 7.57 2.06 17.45; Al73 7.72 4.84 17.00; C74 6.18 4.86 18.19; H75 5.60 5.78 18.04; H76 6.47 4.82 19.24; H77 5.50 4.03 17.99; C78 8.25 2.06 18.31; H79 7.71 2.37 19.21; H80 9.09 2.74 18.13; H81 8.64 1.05 18.44; C82 10.67 5.10 19.31; C83 10.05 6.08 18.34; C84 9.22 7.14 19.05; O85 9.26 5.39 17.39; H86 11.36 5.61 20.00; H87 11.23 4.33 18.77; H88 9.89 4.60 19.90; H89 10.85 6.58 17.78; H90 8.77 7.82 18.32; H91 8.42 6.68 19.63; H92 9.84 7.73 19.73"}, "run_times": ["search for the step's paths with the learned potential PET-MAD and D3(BJ) (92 atoms): 1,891 s on 16 vCPUs (AMD EPYC).", "first guesses at the step's saddles with the learned potential PET-MAD and D3(BJ) (92 atoms): 346 s on 16 vCPUs (AMD EPYC).", "searches for saddles and their ends with a learned potential, and not DFT, 3 runs (92 atoms): 17 to 82 s each on one shared H100.", "relaxations with a learned potential, and not DFT, 2 runs (87 to 92 atoms): 18 to 24 s each on one shared H100.", "checks of the proposed structures with the learned potential PET-MAD and D3(BJ), 2 runs (92 atoms): 48 to 100 s each on 8 vCPUs (AMD EPYC).", "search for the lowest product with the learned potential PET-MAD and D3(BJ) (92 atoms): 388 s on 16 vCPUs (AMD EPYC).", "single points of a molecule or a capped cluster in HSE06-D3(BJ), ωB97M-V, r²SCAN+rVV10, in a triple-zeta basis, in PySCF, 4 runs (5 to 29 atoms): 13 to 306 s each on 8 vCPUs (AMD EPYC, Intel Xeon).", "CCSD(T) of a molecule or a capped cluster in a triple-zeta basis, with MP2 in a quadruple-zeta one, in PySCF, 2 runs (5 to 14 atoms): 10 to 59 s each on 8 vCPUs (AMD EPYC, Intel Xeon).", "CCSD(T) of a molecule or a capped cluster in a triple-zeta basis, with MP2 in a quadruple-zeta one, in PySCF, 2 runs (20 to 29 atoms): 240 to 1,192 s each on 16 vCPUs (AMD EPYC).", "single points of a molecule or a capped cluster in HSE06-D3(BJ), ωB97M-V, r²SCAN+rVV10, in a triple-zeta basis, in PySCF, 3 runs (34 atoms): 259 to 423 s each on 16 vCPUs (AMD EPYC, Intel Xeon).", "CCSD(T) of a molecule or a capped cluster in a triple-zeta basis, with MP2 in a quadruple-zeta one, in PySCF, in which at least one calculation stopped for want of memory, 3 runs (34 atoms): 90 to 266 s each on 16 vCPUs (AMD EPYC, Intel Xeon).", "CCSD(T) of a molecule or a capped cluster in a triple-zeta basis, with MP2 in a quadruple-zeta one, in PySCF, 3 runs (34 atoms): 1,822 to 2,057 s each on 32 vCPUs (Intel Xeon)."]}